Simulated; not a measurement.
{"formula": "C10H10CaO8S2", "space_group": "P-1", "property": "band gap", "method": {"name": "HSE06, without phonons or spin–orbit coupling, but for the values that name the coupling", "program": "dft", "known_error": "In our tests on 150 semiconductors to which it gave 1 to 4 eV, HSE06 missed the measured gap by 0.3 eV on average, and was up to about 1 eV too narrow in ionic ones."}, "notes": ["Coordinates of k are in the reciprocal axes of the conventional cell."], "values": {"band_gap_eV": 3.72, "gap_type": "direct", "valence_top_at": "zone-boundary point k = (0, 0, 0.5)", "conduction_bottom_at": "zone-boundary point k = (0, 0, 0.5)", "least_direct_gap_eV": 3.72, "band_gap_with_spin_orbit_eV": 3.72}, "structure": {"cell": {"a": 7.77, "b": 8.064, "c": 11.219, "alpha": 73.62, "beta": 82.95, "gamma": 84.25}, "sites": [["Ca", "2i", 0.2263, 0.2418, 0.0031], ["H", "2i", 0.0414, 0.9104, 0.1283], ["H", "2i", 0.0499, 0.7803, 0.6905], ["H", "2i", 0.067, 0.9234, 0.8541], ["H", "2i", 0.1438, 0.7676, 0.3099], ["H", "2i", 0.155, 0.9166, 0.4694], ["H", "2i", 0.3379, 0.5974, 0.8707], ["H", "2i", 0.3624, 0.2944, 0.6878], ["H", "2i", 0.3785, 0.4518, 0.4621], ["H", "2i", 0.4629, 0.2984, 0.3042], ["H", "2i", 0.503, 0.4687, 0.8674], ["C", "2i", 0.0204, 0.4476, 0.3467], ["C", "2i", 0.0297, 0.5405, 0.4363], ["C", "2i", 0.0442, 0.7134, 0.6201], ["C", "2i", 0.0959, 0.7063, 0.4052], ["C", "2i", 0.1031, 0.7901, 0.4949], ["C", "2i", 0.4023, 0.225, 0.618], ["C", "2i", 0.412, 0.3136, 0.4904], ["C", "2i", 0.442, 0.0492, 0.654], ["C", "2i", 0.4608, 0.227, 0.4014], ["C", "2i", 0.4953, 0.9535, 0.5649], ["O", "2i", 0.0161, 0.3055, 0.8585], ["O", "2i", 0.0516, 0.03, 0.1279], ["O", "2i", 0.0736, 0.4058, 0.1246], ["O", "2i", 0.2762, 0.5758, 0.1843], ["O", "2i", 0.2738, 0.8241, 0.8308], ["O", "2i", 0.3654, 0.0743, 0.8802], ["O", "2i", 0.377, 0.475, 0.8858], ["O", "2i", 0.4227, 0.1568, 0.1507], ["S", "2i", 0.0971, 0.536, 0.188], ["S", "2i", 0.4135, 0.9407, 0.8154]], "relaxed_in": "r²SCAN+rVV10", "starting_structure": "a measured one from the Crystallography Open Database"}, "ground_state": {"method": "r²SCAN+rVV10", "program": "dft", "energy_above_hull_meV_per_atom": 166, "band_gap_eV": 3.05, "magnetic_order": "none"}, "notes_on_the_results": {"notes": ["Spin–orbit coupling doesn't change the gap in r²SCAN on this structure, and so is taken not to change HSE06's."]}, "run_times": {"this_property": ["HSE06 single point with band energies (62 atoms, 12 k-points, bands at 6 k-points): 30 s on 32 vCPUs (AMD EPYC).", "r²SCAN single point, 2 runs (62 atoms): 11 s (18 k-points) and 30 s (72 k-points) on 16 vCPUs (AMD EPYC).", "r²SCAN single point with band energies, 2 runs (62 atoms, 18 k-points): 14 s (bands at 24 k-points) and 39 s (bands at 95 k-points) on 16 vCPUs (AMD EPYC).", "r²SCAN+SOC single point with band energies (62 atoms, 18 k-points, with a search for the band edges over many further k-points): 36 s on 16 vCPUs (AMD EPYC).", "Together these used 51 vCPU-minutes.", "Of these, the runs added for a study of the band edges with spin–orbit coupling (methods run: r²SCAN, r²SCAN+SOC) used 35 vCPU-minutes.", "A calculation may also rest on runs that weren't added for it."]}}